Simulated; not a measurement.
{"formula": "Mn2Fe7", "space_group": "P-3m1", "property": "Bader charges", "method": {"name": "r²SCAN, with Bader's analysis of the density", "program": "our DFT code", "known_error": "In our tests on over 100 crystals, our DFT code's and VASP's mean charges of an element differed by 0.01 e in the median, and by about 0.3 e at most, in perchlorates, where our DFT code's match a calculation with all the electrons."}, "notes": ["A Bader charge is not an oxidation state: in a salt it's usually smaller, and in an alloy it also counts how the atoms share the space.", "Our own script averages the atoms' charges, and gives any maximum of the density on a bond between two like atoms of a non-metal or metalloid to those atoms.", "Electrons between the atoms, as in an electride, count as an atom's unless the density has a maximum there.", "The remaining notes are on the crystal's structure and ground state.", "r²SCAN puts the magnetic metals Cr, Fe and Co too low in energy beside many of their compounds, so one that has been made can seem unstable, most of all where that element is among its competing phases.", "r²SCAN can give a metal moments that are too large, or that the real one lacks, and can choose the wrong order."], "structure": {"cell": {"a": 4.139, "c": 7.588}, "sites": [["Mn", "2d", "1/3", "2/3", 0.2283], ["Fe", "1a", 0, 0, 0], ["Fe", "2c", 0, 0, 0.3386], ["Fe", "2d", "1/3", "2/3", 0.5652], ["Fe", "2d", "1/3", "2/3", 0.8929]], "relaxed_in": "r²SCAN", "starting_structure": "a calculated one from the Open Quantum Materials Database"}, "values": {"mean_charges_e": {"Mn": 0.3, "Fe": -0.08}, "mean_basin_volumes_Å3": {"Mn": 11.9, "Fe": 12.7}}, "ground_state": {"method": "r²SCAN", "program": "our DFT code", "energy_above_hull_meV_per_atom": 104, "magnetic_order": "ferromagnetic"}, "run_times": {"this_property": ["Our DFT code, r²SCAN single point with Bader charges (9 atoms, 972 k-points, spin-polarised): 47 s on 16 vCPUs (AMD EPYC)."]}}